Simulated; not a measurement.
{"material": "amorphous Ge₂₅As₁₄Se₆₁", "nominal_atomic_percent": {"As": 14.0, "Ge": 25.0, "Se": 61.0}, "how_its_cells_were_made": "A learned potential (a NEP) cooled 6 melts of about 100 atoms (starting temperature 1200 K) at 0.7 K/ps, under 0.3 GPa, and another, PET-MAD, annealed them. VASP, in r²SCAN+rVV10 without spin, then relaxed each glass's atoms and volume at 0 K. The melts were cooled under a load, which was chosen to bring six trial glasses near their measured densities. So fast a quench leaves more disorder than a real glass has, and the composition may really crystallise or unmix.", "cell": "Number 2 of 6. One cell's values scatter about the glass's.", "atoms_in_the_cell": {"As": 14, "Ge": 25, "Se": 61}, "structure": {"method": "A learned potential's quench, last relaxed in r²SCAN+rVV10 by our DFT code.", "cubic_cell_side_angstrom": 14.391, "positions_angstrom": {"As": [[5.45, 12.19, 9.34], [9.46, 3.24, 8.36], [7.95, 4.49, 2.51], [3.5, 4.06, 7.17], [11.22, 8.35, 8.34], [8.73, 5.16, 13.61], [0.31, 10.42, 1.18], [4.28, 7.89, 9.25], [12.85, 14.38, 3.45], [1.2, 13.91, 13.14], [1.73, 12.4, 0.62], [9.03, 12.91, 1.56], [10.7, 0.57, 4.81], [4.45, 9.67, 11.1]], "Ge": [[3.78, 9.46, 0.2], [7.44, 11.68, 12.6], [2.24, 4.87, 2.98], [3.2, 2.34, 5.43], [13.42, 6.68, 3.86], [13.35, 5.66, 10.16], [13.52, 12.43, 10.04], [13.31, 8.95, 9.62], [5.87, 9.82, 3.19], [6.74, 2.94, 5.77], [13.62, 0.51, 14.23], [3.26, 11.8, 5.55], [7.98, 10.93, 3.88], [0.5, 11.51, 3.46], [3.73, 0.31, 8.03], [10.73, 10.41, 11.24], [10.65, 6.75, 1.49], [8.42, 3.8, 10.62], [5.66, 4.93, 11.71], [1.65, 3.1, 0.07], [6.14, 9.18, 6.54], [13.85, 3.04, 11.68], [11.81, 0.49, 7.89], [5.05, 3.67, 1.03], [10.61, 6.75, 5.15]], "Se": [[10.56, 13.32, 6.6], [7.71, 6.09, 11.17], [3.27, 8.25, 12.63], [8.11, 10.51, 6.24], [12.48, 1.17, 12.24], [7.12, 2.57, 1.26], [10.06, 3.62, 12.33], [10.42, 1.4, 9.62], [13.87, 3.49, 9.36], [4.53, 11.69, 3.42], [3.29, 13.25, 9.85], [12.98, 7.18, 1.54], [3.8, 11.8, 14.07], [1.45, 10.12, 5.05], [1.51, 2.79, 3.83], [6.88, 12.48, 0.42], [11.16, 12.43, 10.06], [1.37, 6.63, 4.34], [0.59, 7.28, 9.61], [6.68, 9.49, 11.96], [5.67, 4.88, 6.59], [5.71, 13.57, 7.34], [7.12, 13.29, 10.89], [9.85, 10.78, 2.39], [6.41, 2.71, 11.41], [13.99, 14.38, 8.8], [5.28, 1.43, 4.65], [12.47, 8.32, 5.29], [4.18, 10.24, 7.28], [8.71, 3.38, 4.48], [11.35, 6.03, 8.93], [12.18, 2.03, 6.16], [9.66, 11.02, 13.23], [9.86, 7.32, 13.74], [1.77, 2.69, 12.15], [7.9, 13.33, 3.66], [3.57, 1.85, 0.74], [7.77, 1.74, 7.55], [14.26, 12.06, 12.33], [4.62, 4.99, 3.01], [12.71, 9.32, 11.92], [5.61, 7.94, 4.6], [2.01, 0.53, 6.4], [9.45, 9.07, 9.82], [3.97, 2.49, 8.93], [1.74, 13.51, 2.71], [1.58, 5.36, 0.76], [9.06, 6.54, 6.8], [12.01, 4.89, 4.47], [6.54, 7.78, 8.43], [9.27, 7.45, 3.26], [13.01, 12.32, 4.6], [13.32, 5.2, 12.51], [2.12, 8.96, 1.78], [3.94, 5.71, 10.26], [12.34, 13.43, 1.18], [5.84, 8.71, 1.07], [0.07, 10.78, 8.65], [4.97, 5.49, 13.91], [13.97, 2.51, 1.05], [10.12, 4.34, 1.37]]}}, "density": {"method": "The volume that VASP's r²SCAN+rVV10 gave after the learned potential's quench.", "known_error": "It was about 4% under the measured density in 32 chalcogenide glasses and films.", "g_per_cm3": 4.28}, "thermal_conductivity": {"method": "Calculated by the harmonic theory of Allen and Feldman, in r²SCAN+rVV10 without spin, by our plane-wave PAW DFT code. That relaxed the cell's atoms again at its volume, to 0.003 eV/Å, and found its force constants by perturbation theory, at 300 eV and Γ. They were interpolated to 4×4×4 wavevectors, with the long-ranged forces of the Born charges. A mode's diffusivity sums its couplings to the others by the heat flux, and we gave that sum's delta function a Gaussian's standard deviation of 0.41 meV, which is four spacings of the lower half of the modes. The modes have Bose–Einstein statistics, and the structure is frozen at every temperature. Anharmonicity, the long free paths of sound waves, any electrons' heat and a film's interfaces are left out.", "known_error": "It usually reads low, and it failed its check on changes. For about 35 chalcogenide glasses and films at room temperature, it gave a median of about 0.75 of the measured value, and 0.6 to 1.15 for eight in ten. Most bulk selenides read about 0.7, as did Ge₂Sb₂Te₅, the best-measured film, while one laboratory's films and two Te-rich glasses mostly read high. It followed the changes among bulk Ge–Ga–Se glasses, but among like tellurides it did worse than assuming none. Other temperatures are unchecked, and many such glasses soften or crystallise below 600 K.", "at_300_k_w_per_m_k": 0.152, "along_x_y_and_z_at_300_k_w_per_m_k": [0.133, 0.128, 0.196], "by_temperature_w_per_m_k": {"100 K": 0.133, "150 K": 0.144, "200 K": 0.148, "250 K": 0.151, "300 K": 0.152, "400 K": 0.154, "500 K": 0.154, "600 K": 0.155}}, "dielectric_response": {"method": "Perturbation theory in r²SCAN+rVV10 by our DFT code, on one shifted k-point, with the ions' part from the harmonic modes at Γ. One soft mode can dominate that part in a cell.", "known_error": "These weren't checked against measurements, and defect levels in a quenched cell's gap can inflate them. In 99 chalcogenide cells the electronic constant was a median 6% above that of a method in VASP, and the static one 9%. In this cell, the program warned that the k-points may be too few for this response.", "electronic_dielectric_constant": 7.09, "static_dielectric_constant": 10.2, "mean_born_charges_e": {"As": 1.41, "Ge": 2.34, "Se": -1.28}}, "run_times": ["r²SCAN+rVV10 relaxation, perturbation theory with a field and Allen–Feldman sums in our DFT code (100 atoms): 1,182 s on 16 vCPUs (AMD EPYC)."]}